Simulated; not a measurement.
{"formula": "MnSbO4", "space_group": "I4_1md", "property": "relaxed structure and formation energy", "method": {"name": "r²SCAN+U (U = 1.7 eV on Mn)", "program": "dft", "known_error": "On oxides and halides with a U in our tests, it missed measured formation enthalpies by 0.03 eV per atom and volumes by 1% on average. Its competing phases and elements may have used any of our builds. Put on one zero, their energies agreed within 0.13 meV per atom in nine of ten, but about one magnetic run in fifty ended in another state."}, "notes": ["The values with spin–orbit coupling rest on a further run, with no atom moved and the spins started along c. All the others leave it out.", "The hull is built from a list of measured and predicted phases of these elements, in the same method. Most of those were relaxed by a learned potential and then loosely by DFT, which in a few left the potential's cell as it was.", "The energies of the metals with a U, and of O₂, F₂ and Cl₂, each have a shift that is fitted to measured formation enthalpies.", "A label such as O1 counts that element's sites, in the structure's order.", "The formation energy is relative to Mn's fitted energy, rhombohedral Sb and O₂'s fitted energy.", "In our tests on oxides, the gap in r²SCAN with a U missed measured ones by 0.5 eV on average, and was about as often too wide as too narrow.", "r²SCAN+U can choose the wrong magnetic order, or give one to a crystal that really has none."], "caution": "Some of these results are doubtful; see the notes after them.", "structure": {"cell": {"a": 6.464, "c": 6.311}, "sites": [["Mn", "4a", 0, 0, 0], ["Sb", "4a", 0, 0, 0.4839], ["O", "8b", 0, 0.202, 0.2487], ["O", "8b", 0, 0.1926, 0.7307]], "relaxed_in": "r²SCAN+U (U = 1.7 eV on Mn)", "before_relaxation": {"source": "a calculated one from the Alexandria database", "space_group": "I4_1md", "cell": {"a": 6.72, "c": 6.197}, "sites": [["Mn", "4a", 0, 0, 0], ["Sb", "4a", 0, 0, 0.4858], ["O", "8b", 0, 0.1902, 0.2404], ["O", "8b", 0, 0.1917, 0.7377]]}}, "values": {"formation_energy_eV_per_atom": -1.817, "energy_above_hull_meV_per_atom": 12, "band_gap_eV": 0.27, "gap_is_direct": false, "least_direct_gap_eV": 0.36, "density_g_per_cm3": 6.06, "volume_Å3_per_atom": 10.99, "magnetic_order": "ferromagnetic", "kind_of_order_is_decided_in_this_method": true, "net_moment_μB_per_formula_unit": 4.0, "formation_energy_with_spin_orbit_eV_per_atom": -1.81, "band_gap_with_spin_orbit_eV": 0.26, "dimensions_of_bonding": 3, "is_polar": true, "nearest_neighbours_Å": {"Mn–O": 1.93, "Sb–O": 1.98}, "neighbours": {"Mn": "6 O (2 at 1.93, 2 at 2.04 and 2 at 2.11 Å) [MnO₆ octahedron, angles 72 to 104°]", "Sb": "6 O (2 at 1.98 and 4 at 1.99 Å) [SbO₆ octahedron, angles 77 to 100°]", "O1": "2 Mn at 1.93 and 2.04 Å and 1 Sb at 1.98 Å", "O2": "2 Sb at 1.99 Å and 1 Mn at 2.11 Å"}, "shortest_distances_of_other_pairs_Å": {"Mn–Sb": 3.05, "Mn–Mn": 3.6, "Sb–Sb": 3.6}, "lowest_mixture_of_other_formulas": [{"formula": "Mn2SbO6", "space_group": "P4_2/mnm", "share_of_atoms": 0.5, "formation_energy_eV_per_atom": -1.824, "structure_is_from": "our own calculations"}, {"formula": "MnSb2O6", "space_group": "P321", "share_of_atoms": 0.5, "formation_energy_eV_per_atom": -1.791, "structure_is_from": "the Materials Project"}], "energy_above_that_mixture_meV_per_atom": -10}, "notes_on_the_results": {"notes": ["A learned potential took the relaxation's first steps, and DFT finished it.", "Through its 6 O, Mn shares edges with 2 Sb, and corners with 4 Mn (Mn–O–Mn 130°) and 4 Sb. Through its 6 O, Sb shares edges with 2 Mn, and corners with 4 Mn and 4 Sb (Sb–O–Sb 129°).", "The crystal lies 12 meV per atom above another structure of this formula, one built by analogy with a form of CrSbO₄, in space group Cmmm. That structure has a formation energy of −1.830 eV per atom and 11.4 Å³ per atom, and is listed with 6 atoms in its primitive cell. On its own mesh of k-points, that structure's gap is 1.9 eV in r²SCAN+U (a full calculation may find another magnetic order, and a gap that differs by about 1 eV).", "The relaxed crystal is itself among the listed phases, one built by analogy with a form of VSbO₄.", "The gap depends on the magnetic order: on the k-points of the final runs in r²SCAN+U, an order with opposed spins at +6.5 meV per Mn has a gap about 0.4 eV wider than the given order's.", "A distortion to a lower symmetry strains the crystal by up to 1.5% and shifts atoms by up to 0.04 Å, which is averaged out in the structure that is given. Before that averaging, Mn has 6 O at 1.90 to 2.15 Å.", "Occupations of the d shells' natural orbitals, out of 1 for each spin, with U = 1.7 eV on Mn: Mn, majority 1.00, 0.99 × 2, 0.96, 0.49 and minority 0.22, 0.15, 0.08, 0.07, 0.03.", "The electrons with a U may settle in several states, and this is the lowest that a search found in this cell.", "The band gap is indirect, from a point near k = (0.12, 0.07, 0) to a point near k = (0.08, 0.08, 0.86). Both edges of the gap belong to the majority spin. The least direct gap within one spin lies at a point near k = (0.88, 0.12, 0.02). Here k is in the reciprocal axes of the conventional cell.", "Spin–orbit coupling changes the gap by at most a third, and on average narrows the direct gaps by under a third of the least one, so the bands are taken not to be inverted by it.", "r²SCAN+U can leave a compound of trivalent Mn without a gap, and in another magnetic order, where the real one is an insulating antiferromagnet.", "The search for its ground state included starts in which octahedra of Mn had been given a Jahn–Teller distortion, and the lowest state came from those. Other distortions weren't searched for, so the crystal may be unstable against one.", "Its competing phases had fewer starts in their searches, so one with Mn may have a lower state too, which would raise the energy above the hull."]}, "run_times": {"relaxation_and_ground_state": ["The learned potential PET-OMat, first guess at the structure, which DFT may not use (12 atoms): 10 s on 4 vCPUs (AMD EPYC).", "r²SCAN+U single point, 8 runs (12 atoms, spin-polarised): from 9 s (4×4×4 k-mesh) to 20 s (192 k-points, light settings) on 4 vCPUs (AMD EPYC), summing to 1.9 min.", "r²SCAN+U single point, 9 runs (spin-polarised): from 14 s (24 atoms, 96 k-points, light settings) to 95 s (48 atoms, 192 k-points) on 16 vCPUs (AMD EPYC), summing to 5.1 min.", "r²SCAN+U search for the lowest filling of the orbitals, 3 runs (12 atoms, 3×3×3 k-mesh, spin-polarised, light settings): 7 to 11 s each on 4 vCPUs, summing to 28 s.", "r²SCAN+U search for the lowest filling of the orbitals (12 atoms, 3×3×3 k-mesh, spin-polarised, light settings): 6 s on 16 vCPUs (Intel Xeon).", "r²SCAN+U relaxation, 5 runs (spin-polarised): from 13 s (12 atoms, 256 k-points, 2 steps) to 2.5 min (48 atoms, 40 k-points, 8 steps) on 16 vCPUs (AMD EPYC), summing to 4.2 min.", "r²SCAN+U single point, 10 runs (spin-polarised): from 4 s (12 atoms, 36 k-points, light settings) to 99 s (24 atoms, 144 k-points) on 16 vCPUs (Intel Xeon), summing to 4.5 min.", "r²SCAN+U single point (12 atoms, 80 k-points, spin-polarised): 19 s on 4 vCPUs (Intel Xeon).", "r²SCAN+U relaxation, 7 runs (spin-polarised): from 34 s (12 atoms, 160 k-points, 7 steps) to 1.7 min (24 atoms, 168 k-points, 2 steps) on 16 vCPUs (Intel Xeon), summing to 8.5 min.", "r²SCAN+U single point with band energies, 6 runs (12 atoms, spin-polarised): from 10 s (96 k-points, bands at 18 k-points) to 1.9 min (768 k-points, bands at 259 k-points) on 16 vCPUs (Intel Xeon), summing to 4.9 min.", "r²SCAN+U+SOC single point with band energies, 2 runs (12 atoms, 96 k-points): 2.2 min (bands at 18 k-points) and 5.5 min (with a search for the band edges over many further k-points) on 16 vCPUs (Intel Xeon).", "Together these used 9.5 vCPU-hours."]}}